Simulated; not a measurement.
{"formula": "RhZr2Te4", "space_group": "C2/m", "property": "relaxed structure and formation energy", "method": {"name": "r²SCAN+rVV10", "program": "dft"}, "notes": ["A learned potential took the relaxation's first steps, and DFT finished it. No distortion of lower symmetry was looked for, except any that an order of spins or orbitals brings, so the crystal may be unstable against one.", "The values with spin–orbit coupling rest on a further run, with no atom moved. All the others leave it out.", "The hull is built from a list of measured and predicted phases of these elements, in the same method. Most of those were relaxed by a learned potential and then loosely by DFT, which in a few left the potential's cell as it was.", "In our tests the cohesive energies of 22 transition metals missed by 0.4 eV per atom on average, and a compound carries its elements' errors in proportion.", "The states at the Fermi level are averaged over about 0.1 eV.", "A label such as Te1 counts that element's sites, in the structure's order.", "The formation energy is relative to fcc Rh, ω-Zr (lower in r²SCAN+rVV10 than its usual form) and trigonal Te.", "Our list of phases has no other structure of this formula, so none was compared."], "structure": {"cell": {"a": 14.613, "b": 3.962, "c": 6.794, "beta": 116.84}, "sites": [["Rh", "2a", 0, 0, 0], ["Zr", "4i", 0.2519, 0, 0.2623], ["Te", "4i", 0.1091, 0, 0.4482], ["Te", "4i", 0.385, 0, 0.05]], "relaxed_in": "r²SCAN+rVV10", "before_relaxation": {"source": "a calculated one from the Alexandria database", "space_group": "C2/m", "cell": {"a": 14.739, "b": 3.985, "c": 6.789, "beta": 116.57}, "sites": [["Rh", "2a", 0, 0, 0], ["Zr", "4i", 0.2508, 0, 0.2618], ["Te", "4i", 0.1088, 0, 0.4507], ["Te", "4i", 0.3855, 0, 0.0516]]}}, "values": {"formation_energy_eV_per_atom": -0.885, "energy_above_hull_meV_per_atom": 65, "cohesive_energy_eV_per_atom": 4.86, "band_gap_eV": 0.0, "states_at_fermi_level_per_eV_per_atom": 0.59, "unenhanced_sommerfeld_coefficient_mJ_per_K2_per_mol_of_atoms": 1.4, "density_g_per_cm3": 7.53, "volume_Å3_per_atom": 25.07, "magnetic_order": "none", "formation_energy_with_spin_orbit_eV_per_atom": -0.876, "band_gap_with_spin_orbit_eV": 0.0, "states_at_fermi_level_with_spin_orbit_per_eV_per_atom": 0.59, "dimensions_of_bonding": 3, "is_polar": false, "nearest_neighbours_Å": {"Rh–Te": 2.72, "Zr–Te": 2.88}, "neighbours": {"Rh": "6 Te (4 at 2.72 and 2 at 2.73 Å) and 2 Zr at 3.29 Å [RhTe₆ octahedron, angles 86 to 94°]", "Zr": "6 Te at 2.88 to 2.93 Å and 1 Rh at 3.29 Å [ZrTe₆ octahedron, angles 85 to 97°]", "Te1": "1 Rh at 2.73 Å and 3 Zr (2 at 2.88 and 1 at 2.89 Å)", "Te2": "2 Rh at 2.72 Å and 3 Zr (1 at 2.90 and 2 at 2.93 Å)"}, "shortest_distances_of_other_pairs_Å": {"Zr–Zr": 3.81, "Rh–Rh": 3.96}, "lowest_mixture_of_other_formulas": [{"formula": "ZrTe2", "space_group": "P-3m1", "share_of_atoms": 0.75, "formation_energy_eV_per_atom": -1.057, "structure_is_from": "the Materials Project"}, {"formula": "ZrRh3", "space_group": "Pm-3m", "share_of_atoms": 0.143, "formation_energy_eV_per_atom": -0.739, "structure_is_from": "the Materials Project"}, {"formula": "RhTe2", "space_group": "C2/m", "share_of_atoms": 0.107, "formation_energy_eV_per_atom": -0.479, "structure_is_by_analogy": true}], "energy_above_that_mixture_meV_per_atom": 65}, "notes_on_the_results": {"notes": ["Through its 6 Te, Rh shares faces with 2 Zr, edges with 2 Rh, and corners with 12 Zr. Through its 6 Te, Zr shares a face with 1 Rh, edges with 6 Zr, and corners with 6 Rh.", "The RhTe₂ in the mixture lies 24 meV per atom below a measured form, which is in space group Pa-3 (COD 4124648).", "No lower state came from starting with parallel or opposed spins."], "on_the_method": {"known_error": "On compounds with a large volume per atom in our tests, it missed measured formation enthalpies by 0.06 eV per atom and volumes by 1.7% on average. Its competing phases and elements may have used any of our builds. Put on one zero, their energies agreed within 0.13 meV per atom in nine of ten, but about one magnetic run in fifty ended in another state."}}, "run_times": {"relaxation_and_ground_state": ["The learned potential PET-MAD, first guess at the structure, which DFT may not use (7 atoms): 10 s on 4 vCPUs (AMD EPYC).", "r²SCAN+rVV10 single point, 4 runs (7 atoms): from 11 s to 15 s (both of those: 240 k-points, light settings) on 4 vCPUs (AMD EPYC), summing to 53 s.", "r²SCAN+rVV10 single point, 8 runs: from 7 s (7 atoms, 192 k-points, spin-polarised, light settings) to 23 s (14 atoms, 120 k-points, spin-polarised, light settings) on 16 vCPUs (AMD EPYC), summing to 1.9 min.", "r²SCAN+rVV10 relaxation (7 atoms, 243 k-points, 5 steps): 15 s on 16 vCPUs (AMD EPYC).", "r²SCAN+rVV10 single point with band energies (7 atoms, 240 k-points, bands at 372 k-points): 13 s on 16 vCPUs (AMD EPYC).", "r²SCAN+rVV10 single point with density of states (7 atoms, 135 k-points, 1,080-point k-mesh for the density of states): 10 s on 16 vCPUs (AMD EPYC).", "r²SCAN+rVV10+SOC single point with density of states (7 atoms, 135 k-points, 1,080-point k-mesh for the density of states): 36 s on 16 vCPUs (AMD EPYC).", "Together these used 55 vCPU-minutes."]}}